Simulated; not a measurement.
{"formula": "SrCaPd2", "space_group": "Amm2", "property": "relaxed structure and formation energy", "method": {"name": "r²SCAN", "program": "dft", "known_error": "On alloys and other crystals with few anions or none in our tests, it missed measured formation enthalpies by 0.05 eV per atom and volumes by 1.5% on average. Its competing phases and elements may have used any of our builds. Put on one zero, their energies agreed within 0.13 meV per atom in nine of ten, but about one magnetic run in fifty ended in another state."}, "notes": ["A learned potential took the relaxation's first steps, and DFT finished it. No distortion of lower symmetry was looked for, except any that an order of spins or orbitals brings, so the crystal may be unstable against one.", "The hull is built from a list of measured and predicted phases of these elements, in the same method. Most of those were relaxed by a learned potential and then loosely by DFT, which in a few left the potential's cell as it was.", "In our tests the cohesive energies of 22 transition metals missed by 0.4 eV per atom on average, and a compound carries its elements' errors in proportion.", "The states at the Fermi level are averaged over about 0.1 eV.", "A label such as Pd1 counts that element's sites, in the structure's order.", "The formation energy is relative to fcc Sr (ferromagnetic in r²SCAN, unlike the real metal; the moments lower that metal by about 8 meV per Sr atom), fcc Ca and fcc Pd (ferromagnetic in r²SCAN, unlike the real metal; the moments lower that metal by about 10 meV per Pd atom).", "Our list of phases has no other structure of this formula, so none was compared."], "structure": {"cell": {"a": 4.449, "b": 4.091, "c": 11.081}, "sites": [["Sr", "2a", 0, 0, 0], ["Ca", "2b", 0.5, 0, 0.2781], ["Pd", "2a", 0, 0, 0.7193], ["Pd", "2b", 0.5, 0, 0.5728]], "relaxed_in": "r²SCAN", "before_relaxation": {"source": "a calculated one from the Alexandria database", "space_group": "Amm2", "cell": {"a": 4.483, "b": 4.123, "c": 11.124}, "sites": [["Sr", "2a", 0, 0, 0], ["Ca", "2b", 0.5, 0, 0.2782], ["Pd", "2a", 0, 0, 0.7202], ["Pd", "2b", 0.5, 0, 0.5714]]}}, "values": {"formation_energy_eV_per_atom": -0.625, "energy_above_hull_meV_per_atom": 16, "cohesive_energy_eV_per_atom": 3.64, "band_gap_eV": 0.0, "states_at_fermi_level_per_eV_per_atom": 0.29, "unenhanced_sommerfeld_coefficient_mJ_per_K2_per_mol_of_atoms": 0.69, "density_g_per_cm3": 5.61, "volume_Å3_per_atom": 25.21, "magnetic_order": "none", "dimensions_of_bonding": 3, "is_polar": true, "nearest_neighbours_Å": {"Pd–Pd": 2.75, "Ca–Pd": 3.06, "Sr–Pd": 3.11}, "neighbours": {"Sr": "7 Pd (1 at 3.11, 4 at 3.13 and 2 at 3.18 Å) and 6 Ca (2 at 3.80 and 4 at 3.90 Å)", "Ca": "7 Pd (2 at 3.06, 4 at 3.09 and 1 at 3.27 Å) and 6 Sr (2 at 3.80 and 4 at 3.90 Å)", "Pd1": "2 Pd at 2.75 Å (108° apart), 4 Ca at 3.09 Å and 3 Sr (1 at 3.11 and 2 at 3.18 Å)", "Pd2": "2 Pd at 2.75 Å (108° apart), 3 Ca (2 at 3.06 and 1 at 3.27 Å) and 4 Sr at 3.13 Å"}, "lowest_mixture_of_other_formulas": [{"formula": "Sr2Ca3Pd4", "space_group": "P2_1/c", "share_of_atoms": 0.675, "formation_energy_eV_per_atom": -0.632, "structure_is_from": "Alexandria"}, {"formula": "Sr2Pd3", "space_group": "Cmce", "share_of_atoms": 0.25, "formation_energy_eV_per_atom": -0.644, "structure_is_from": "OQMD"}, {"formula": "CaPd2", "space_group": "Fd-3m", "share_of_atoms": 0.075, "formation_energy_eV_per_atom": -0.716, "structure_is_from": "the Materials Project"}], "energy_above_that_mixture_meV_per_atom": 16}, "notes_on_the_results": {"notes": ["The relaxed crystal is itself among the listed phases, one from Alexandria.", "No lower state came from starting with parallel spins.", "It has no gap, as the valence and conduction bands overlap, by at least 0.56 eV."]}, "run_times": {"relaxation_and_ground_state": ["The learned potential PET-MAD, first guess at the structure, which DFT may not use (4 atoms): 12 s on 4 vCPUs (Intel Xeon).", "r²SCAN single point, 4 runs (4 atoms): from 9 s (320 k-points, light settings) to 15 s (320 k-points, spin-polarised, light settings) on 4 vCPUs (AMD EPYC), summing to 49 s.", "r²SCAN relaxation (4 atoms, 420 k-points, 5 steps): 19 s on 4 vCPUs (AMD EPYC).", "r²SCAN relaxation (4 atoms, 2,112 k-points, 5 steps): 23 s on 16 vCPUs (AMD EPYC).", "r²SCAN single point with band energies, 3 runs (4 atoms, 480 k-points): from 14 s (bands at 51 k-points) to 21 s (bands at 358 k-points) on 4 vCPUs (AMD EPYC), summing to 51 s.", "r²SCAN single point with band energies (4 atoms, 480 k-points, bands at 1,216 k-points): 17 s on 16 vCPUs (AMD EPYC).", "Together these used 19 vCPU-minutes."]}}